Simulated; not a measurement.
{"material": "amorphous Hf₄₇Si₃₁Zr₂₂ oxide", "nominal_atomic_percent": {"Hf": 15.67, "O": 66.67, "Si": 10.33, "Zr": 7.33}, "how_its_cells_were_made": "The learned potential PET-MAD-S 1.6 cooled 6 melts of about 100 atoms (starting temperature 4000 to 4500 K) at 87 to 99 K/ps, with its pressure corrected to DFT's, to 45% of their starting temperature, and then to 300 K in a few ps. VASP, in r²SCAN+rVV10 without spin, then relaxed each glass's atoms and volume at 0 K. Springs kept the hot anions from pairing. So fast a quench leaves more disorder than a real glass has, and the composition may really crystallise or unmix.", "cell": "Number 4 of 6. One cell's values scatter about the glass's.", "atoms_in_the_cell": {"Hf": 16, "O": 66, "Si": 10, "Zr": 7}, "structure": {"method": "A learned potential's quench, last relaxed in r²SCAN+rVV10 by our DFT code.", "cubic_cell_side_angstrom": 10.689, "positions_angstrom": {"Hf": [[2.46, 4.44, 7.38], [5.74, 3.57, 1.71], [5.31, 3.93, 5.76], [10.45, 8.61, 0.86], [6.9, 0.64, 5.27], [7.99, 8.08, 3.72], [9.34, 0.8, 3.25], [8.3, 10.58, 8.34], [2.16, 0.17, 1.67], [0.41, 0.53, 6.66], [8.04, 4.08, 3.75], [9.13, 7.85, 6.71], [3.62, 0.56, 5.53], [3.19, 6.12, 4.7], [1.25, 3.14, 4.5], [2.38, 8.45, 7.41]], "O": [[10.07, 3.93, 3.92], [2.53, 6.36, 6.69], [2.38, 8.83, 2.34], [4.04, 3.23, 7.28], [4.7, 1.2, 9.23], [5.03, 5.88, 5.7], [2.06, 1.71, 5.98], [3.14, 4.08, 5.24], [8.01, 1.59, 6.85], [7.79, 7.23, 0.03], [7.83, 3.8, 1.81], [4.2, 6.97, 0.12], [3.65, 4.7, 1.87], [5.22, 1.78, 5.37], [7.98, 2.01, 4.11], [8.46, 6.11, 3.5], [7.81, 8.5, 8.35], [9.76, 9.86, 9.89], [1.8, 3.11, 8.79], [6.42, 9.42, 10.64], [10.26, 1.03, 8.46], [8.57, 8.94, 1.71], [4.03, 6.93, 2.84], [0.67, 4.0, 6.33], [7.47, 4.04, 5.73], [4.13, 10.44, 1.44], [9.18, 3.76, 7.66], [9.79, 8.18, 4.68], [3.82, 5.15, 8.97], [1.47, 10.24, 8.31], [7.26, 7.85, 5.57], [3.97, 2.61, 0.68], [1.1, 1.34, 10.56], [9.46, 9.93, 6.71], [10.66, 1.34, 4.7], [3.87, 9.9, 6.93], [7.51, 1.07, 9.74], [0.23, 7.87, 7.71], [6.36, 3.45, 10.38], [8.07, 10.14, 4.05], [1.52, 3.87, 0.56], [6.62, 10.18, 6.93], [2.84, 10.63, 3.78], [5.93, 5.58, 1.43], [9.33, 1.47, 1.46], [0.08, 7.46, 2.44], [5.39, 10.01, 4.61], [6.43, 1.6, 1.59], [2.15, 7.41, 9.15], [9.98, 3.3, 10.11], [1.45, 9.66, 5.86], [2.19, 2.34, 2.62], [1.45, 7.19, 4.65], [3.87, 8.15, 5.01], [0.53, 5.39, 8.36], [9.83, 5.97, 5.99], [5.88, 3.88, 3.71], [6.13, 6.38, 8.98], [1.62, 4.98, 3.6], [6.29, 8.28, 2.34], [4.35, 7.8, 8.08], [0.25, 10.25, 2.52], [6.38, 3.47, 7.75], [10.51, 7.08, 10.34], [8.69, 6.29, 8.17], [1.32, 9.73, 0.14]], "Si": [[0.85, 2.94, 10.08], [4.46, 6.13, 1.49], [10.2, 4.89, 7.15], [7.81, 3.19, 7.08], [4.51, 6.61, 9.22], [0.63, 6.92, 8.99], [2.74, 3.4, 1.47], [7.61, 7.03, 9.11], [0.51, 0.02, 9.59], [7.19, 8.45, 0.94]], "Zr": [[10.59, 6.06, 3.9], [1.11, 8.99, 3.96], [5.6, 0.55, 0.16], [4.81, 3.14, 9.14], [5.43, 8.53, 6.37], [4.31, 9.02, 3.07], [8.31, 2.58, 0.22]]}}, "density": {"method": "The volume that VASP's r²SCAN+rVV10 gave after the learned potential's quench.", "known_error": "It was 4% from the measured density (root mean square) in 45 oxide glasses and dense films.", "g_per_cm3": 6.57}, "thermal_conductivity": {"method": "Calculated by the harmonic theory of Allen and Feldman, in r²SCAN+rVV10 without spin, by our plane-wave PAW DFT code. That relaxed the cell's atoms again at its volume, to 0.003 eV/Å, and found its force constants by perturbation theory, at 500 eV and Γ. They were interpolated to 4×4×4 wavevectors, with the long-ranged forces of the Born charges. A mode's diffusivity sums its couplings to the others by the heat flux, and we gave that sum's delta function a Gaussian's standard deviation of 1.3 meV, which is four spacings of the lower half of the modes. The modes have Bose–Einstein statistics, and the structure is frozen at every temperature. Anharmonicity, the long free paths of sound waves, any electrons' heat and a film's interfaces are left out.", "known_error": "It usually reads low, and it failed its check on films. For about 55 bulk oxide glasses at room temperature, it gave a median 0.8 of the measured value, and 0.65 to 1.1 for eight in ten. About a quarter of those were measured as diffusivities, which we multiplied by our own heat capacities. For 19 oxide and nitride films the median was 0.8 too, but that range was 0.5 to 1.6, and it predicted the changes between one laboratory's films no better than assuming none. In–Zn and In–Ga–Zn oxides read 0.45 to 0.75, and no oxide of Hf or Zr could be checked. Other temperatures are nearly unchecked, and the cold values can be much lower still, as Si₃N₄'s was at 100 K.", "at_300_k_w_per_m_k": 0.769, "along_x_y_and_z_at_300_k_w_per_m_k": [0.783, 0.753, 0.77], "by_temperature_w_per_m_k": {"100 K": 0.365, "150 K": 0.512, "200 K": 0.624, "250 K": 0.708, "300 K": 0.769, "400 K": 0.848, "500 K": 0.894, "600 K": 0.922}}, "dielectric_response": {"method": "Perturbation theory in r²SCAN+rVV10 by our DFT code, on a shifted 2×2×2 mesh, with the ions' part from the harmonic modes at Γ. One soft mode can dominate that part in a cell.", "known_error": "These weren't themselves checked against measurements. In 356 oxide cells both constants were a median 2% above those of a method in VASP, whose static constant erred by about 25% against measured oxides. That one was 1.6 to 1.8 times too high for five of nine films with much La or Zr, and only 0.4 to 0.6 of the four highest measured constants, those of Nb₂O₅, SrTa₂O₆, LaLuO₃ and a bismuth borate.", "electronic_dielectric_constant": 3.8, "static_dielectric_constant": 14.2, "mean_born_charges_e": {"Hf": 4.87, "O": -2.24, "Si": 3.6, "Zr": 4.84}}, "run_times": ["r²SCAN+rVV10 relaxation, perturbation theory with a field and Allen–Feldman sums in our DFT code (99 atoms): 602 s on 16 vCPUs (AMD EPYC)."]}